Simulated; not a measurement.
{"formula": "ThIr3B2", "space_group": "P6/mmm", "property": "Bader charges", "method": {"name": "r²SCAN, with Bader's analysis of the density", "program": "our DFT code", "known_error": "In our tests on over 100 crystals, our DFT code's and VASP's mean charges of an element differed by 0.01 e in the median, and by about 0.3 e at most, in perchlorates, where our DFT code's match a calculation with all the electrons."}, "notes": ["A Bader charge is not an oxidation state: in a salt it's usually smaller, and in an alloy it also counts how the atoms share the space.", "Our own script averages the atoms' charges, and gives any maximum of the density on a bond between two like atoms of a non-metal or metalloid to those atoms.", "Electrons between the atoms, as in an electride, count as an atom's unless the density has a maximum there.", "The values leave out spin–orbit coupling.", "The remaining notes are on the crystal's structure and ground state.", "A real form can lie above another if it is made at high pressure or temperature. DFT can also misrank two forms, as r²SCAN puts rutile above anatase, and hcp Co above bcc."], "caution": "The crystal's structure or ground state is in some doubt; see the notes after the results.", "structure": {"cell": {"a": 5.467, "c": 3.231}, "sites": [["Th", "1a", 0, 0, 0], ["Ir", "3g", 0.5, 0, 0.5], ["B", "2c", "1/3", "2/3", 0]], "relaxed_in": "r²SCAN", "starting_structure": "a measured one from the Crystallography Open Database"}, "values": {"mean_charges_e": {"Th": 1.87, "Ir": -0.62, "B": -0.01}, "mean_basin_volumes_Å3": {"Th": 18.7, "Ir": 16.8, "B": 7.3}}, "ground_state": {"method": "r²SCAN", "program": "our DFT code", "energy_above_hull_meV_per_atom": 23, "magnetic_order": "antiferromagnetic", "kind_of_order_is_decided_in_this_method": false}, "notes_on_the_results": {"notes": ["The remaining notes are on the crystal's structure and ground state.", "The crystal lies 23 meV per atom above another structure of this formula, one from our own calculations in space group Ama2.", "The magnetic order is undecided, since the lowest states are too close to rank with confidence. Only some starts reach its moments, and DFT often gives such a metal moments that the real one lacks, so this one's may not be real."]}, "run_times": {"this_property": ["Our DFT code, r²SCAN single point with Bader charges (12 atoms, 750 k-points, spin-polarised): 42 s on 16 vCPUs (AMD EPYC)."]}}